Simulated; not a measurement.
{"formula": "RbPb", "space_group": "I4_1/acd", "property": "orbital make-up of the electronic states", "method": {"name": "r²SCAN, with Löwdin's projections of the states", "program": "our DFT code", "known_error": "In our tests on 61 crystals, our DFT code and VASP agreed within 0.05 eV on a centre and 1 point on a share nine times in ten, but another choice of orbitals often changes a share by 10 to 60% of itself, and typically moves a centre by 0.1 eV, or by 0.3 for an early metal's d and 0.7 for a metal's p."}, "notes": ["Our DFT code projects the states on free atoms' orbitals, made orthogonal by Löwdin's method, and our own script averages over energy, so counts and shares are approximate.", "A shell's centre is the mean energy of the middle 80% of its filled states, over all its element's atoms, and its marks are the means around their 10% and 90% points. Its count includes its share of the bonds, so a formally empty shell has one too.", "Energies are from the valence-band top, and states are counted down to −17 eV. A shell may have gaps between its marks, so its centre is a mean and needn't be a level. Weight in a distant band can pull a mark far out, and the centre too.", "The shares of the highest filled and the lowest empty state are means over any states that are degenerate with them. Those within 0.3 eV can differ, since a flatter band nearby can outweigh that state.", "These states are calculated without spin–orbit coupling, which would split Pb 6p and Rb 4p."], "caution": "Some of these results are doubtful; see the notes after them.", "values": {"filled_shells": {"Rb 4p": {"electrons_per_atom": 6.0, "centre_eV": -12.73, "lower_mark_eV": -12.9, "upper_mark_eV": -12.6}, "Pb 6s": {"electrons_per_atom": 1.7, "centre_eV": -7.75, "lower_mark_eV": -10.1, "upper_mark_eV": -5.8}, "Pb 6p": {"electrons_per_atom": 2.9, "centre_eV": -1.18, "lower_mark_eV": -5.3, "upper_mark_eV": -0.4}}, "shares_within_0.3_eV_of_the_valence_band_top_percent": {"Pb 6p": 92, "Pb 6s": 2, "the rest": 6}, "shares_within_0.3_eV_of_the_conduction_band_bottom_percent": {"Pb 6p": 43, "Pb 6s": 10, "the rest": 46}, "shares_of_the_highest_filled_state_percent": {"Pb 6p": 96, "the rest": 4}, "shares_of_the_lowest_empty_state_percent": {"Pb 6p": 34, "Pb 6s": 13, "the rest": 53}}, "structure": {"origin_choice": 2, "cell": {"a": 12.009, "c": 19.638}, "sites": [["Rb", "16e", 0.1363, 0, 0.25], ["Rb", "16f", 0.1215, 0.3715, 0.125], ["Pb", "32g", 0.062, 0.1365, 0.4313]], "relaxed_in": "r²SCAN", "starting_structure": "a measured one from the Crystallography Open Database"}, "ground_state": {"method": "r²SCAN", "program": "our DFT code", "energy_above_hull_meV_per_atom": 0, "magnetic_order": "none"}, "notes_on_the_results": {"notes": ["The highest energy at which Rb 4p holds most of the states is −12.50 eV, and the next band begins 2.25 eV above that.", "The rest of the states lies in shells that aren't named, such as most elements' outer s, or in no orbital, as between the atoms. At the conduction-band bottom it is so large that the named shells are a poor description. Most metals' empty p shells aren't projected on, so their neighbours' counts and shares take in part of that weight.", "The remaining notes are on the crystal's structure and ground state.", "Spin–orbit coupling narrows the gap in r²SCAN little, if at all. In our tests on such compounds of Pb, Bi or Po, that gap was typically 20 to 30% narrower than HSE06's, which may itself be too wide."]}, "run_times": {"this_property": ["Our DFT code, r²SCAN single point with density of states (32 atoms, 3×3×3 k-mesh, 6×6×6 k-mesh for the density of states): 2.1 min on 16 vCPUs (AMD EPYC)."]}}